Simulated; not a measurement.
{"formula": "TlBa2CuO5", "space_group": "P4/mmm", "property": "electric field gradients and quadrupole couplings", "method": {"name": "r²SCAN", "program": "dft", "known_error": "In our tests on 74 crystals, none a known magnet or with a U, 83 quadrupole couplings lay typically 10% from the measured ones, but small ones can be far off, and in four salts with nearly degenerate d orbitals Fe's Mössbauer splittings were mostly 1.6 to 3 times too large."}, "notes": ["The gradients are for atoms at rest. Vzz is the tensor's principal value of largest size. A coupling is the size of eQVzz/h, for the isotope's tabulated quadrupole moment Q (Stone, IAEA, INDC(NDS)-0833, 2021). A site's number counts its element's sites in the structure's order.", "Spin–orbit coupling is left out, which can move the gradients at and beside Tl. In our tests it moved some heavy elements' by next to nothing, and Bi's in Bi₂Se₃ by over half.", "We haven't compared a gradient at Tl with measurement, so the known error doesn't cover it.", "The gradients are those of the magnetic state, whose order, uneven filling of the orbitals or slight distortion can give a site a gradient or an asymmetry that the structure's symmetry forbids. Where it makes a site's atoms differ, the largest is given. An NQR line leaves out the hyperfine field of that order, which would split it.", "The remaining notes are on the crystal's structure and ground state.", "r²SCAN binds monovalent Cu in oxides too weakly against divalent Cu and the metal, by about 0.1 eV for each Cu atom in our test against measurement. So it makes Cu₂O unstable against CuO and Cu, though the real one is stable.", "Without a U, r²SCAN can turn an insulating oxide or halide with moments into a metal.", "r²SCAN can give a metal moments that are too large, or that the real one lacks, and can choose the wrong order."], "caution": "Some of these results are doubtful; see the notes after them.", "values": {"sites": {"Tl": {"Vzz_1e21_V_per_m2": -57.7, "asymmetry": 0.0}, "Ba": {"Vzz_1e21_V_per_m2": -8.46, "asymmetry": 0.0, "isotope": "137Ba", "quadrupole_coupling_size_MHz": 48.3, "highest_NQR_line_MHz": 24.1}, "Cu": {"Vzz_1e21_V_per_m2": -10.1, "asymmetry": 0.0, "Vzz_axis": "along c", "isotope": "63Cu", "quadrupole_coupling_size_MHz": 53.5, "highest_NQR_line_MHz": 26.7}, "O1": {"Vzz_1e21_V_per_m2": -10.4, "asymmetry": 0.0, "isotope": "17O", "quadrupole_coupling_size_MHz": 6.46, "highest_NQR_line_MHz": 1.94}, "O2": {"Vzz_1e21_V_per_m2": 16.5, "asymmetry": 0.05, "isotope": "17O", "quadrupole_coupling_size_MHz": 10.2, "highest_NQR_line_MHz": 3.07}, "O3": {"Vzz_1e21_V_per_m2": 15.7, "asymmetry": 0.0, "isotope": "17O", "quadrupole_coupling_size_MHz": 9.73, "highest_NQR_line_MHz": 2.92}}}, "structure": {"cell": {"a": 3.776, "c": 9.682}, "sites": [["Tl", "1a", 0, 0, 0], ["Ba", "2h", 0.5, 0.5, 0.2817], ["Cu", "1b", 0, 0, 0.5], ["O", "1c", 0.5, 0.5, 0], ["O", "2e", 0, 0.5, 0.5], ["O", "2g", 0, 0, 0.2116]], "relaxed_in": "r²SCAN", "starting_structure": "a calculated one from the Materials Project"}, "ground_state": {"method": "r²SCAN", "program": "dft", "energy_above_hull_meV_per_atom": 67, "magnetic_order": "ferromagnetic", "kind_of_order_is_decided_in_this_method": false}, "notes_on_the_results": {"notes": ["By Löwdin's projections, Cu's d orbitals hold 9.24 electrons, and dxy + dx²−y² − (dxz + dyz)/2 − dz² is −0.57, with z along the axis of Vzz. These counts move charge from anions to cations, so they compare only between sites with like neighbours, and to about 0.03 electron. A positive imbalance makes Vzz more positive, but uneven p orbitals, which aren't counted, often outweigh it.", "At Tl, Ba, O1, O2 and O3, a coarser mesh of k-points may change the gradient by up to a quarter, or by 0.04 × 10²¹ V/m² where it is small.", "The remaining notes are on the crystal's structure and ground state.", "The magnetic order is undecided, since the lowest states are too close to rank with confidence."]}, "run_times": {"this_property": ["r²SCAN single point with electric field gradients, 2 runs (9 atoms, spin-polarised): 41 s (1,352 k-points) and 56 s (2,700 k-points) on 16 vCPUs (AMD EPYC).", "r²SCAN single point (9 atoms, 648 k-points, spin-polarised): 54 s on 4 vCPUs (AMD EPYC).", "Together these used 29 vCPU-minutes."]}}